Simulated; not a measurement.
{"formula": "C19H9F6O3P", "space_group": "R-3c", "property": "point defect", "of": {"defect": "C vacancy", "site": ["C", "36f", 0.0067, 0.4513, 0.9122]}, "method": {"name": "r²SCAN+rVV10 supercell at one k-point, searched from several starting structures in PBEsol, corrected for its size, and set against HSE06's band edges", "program": "VASP 6.6.1, with our DFT code for the band edges and the permittivity, and pydefect 0.10.1 for the correction"}, "notes": ["Charges from +2 to −2 were calculated, in a supercell of 76 atoms whose images lie 9.2 Å apart. There, at one mean-value k-point, away from Γ, VASP relaxed nine defect structures with PBEsol, and then, with r²SCAN+rVV10, the best at each charge that the defect held. A relaxation stops, often at its first step in the second functional, once it is predicted to gain under 4 meV more in the first or 8 meV in the second, and that gain is counted. One that runs out of steps may have up to 50 meV left. The size correction (after Kumagai and Oba) uses a static permittivity of 2.9 to 4.7 by axis. Of three sites it is on the one that is lowest at a charge of 0, by 1.43 and 4.68 eV in PBEsol. Its other charges were started only there, and on another site its levels may differ. Of the five sites that C has, only three were calculated.", "Only the nearest neighbours are listed, so longer bonds may be left out.", "The remaining notes are on the crystal's structure and ground state.", "In a crystal of molecules, the gap in r²SCAN+rVV10 was typically 35 to 45% narrower than by G₀W₀ in our tests."], "caution": "Some of these results are doubtful; see the notes after them.", "structure": {"cell": {"a": 12.756, "c": 16.429}, "sites": [["C", "6a", 0, 0, 0.25], ["C", "18e", 0.1088, 0, 0.25], ["C", "18e", 0.3227, 0, 0.25], ["C", "36f", 0.0067, 0.4513, 0.9122], ["C", "36f", 0.1075, 0.2181, 0.7481], ["H", "18e", 0.4077, 0, 0.25], ["H", "36f", 0.0783, 0.5289, 0.5914], ["P", "6b", 0, 0, 0], ["O", "18e", 0.7828, 0, 0.25], ["F", "36f", 0.0511, 0.1192, 0.057]], "relaxed_in": "r²SCAN+rVV10", "starting_structure": "a measured one from the Crystallography Open Database"}, "values": {"stable_charges": null, "transition_levels": null, "formation_energy_with_fermi_level_at_valence_band_top_eV": null, "formation_energy_with_fermi_level_in_mid_gap_eV": null}, "ground_state": {"method": "r²SCAN+rVV10", "program": "our DFT code", "energy_above_hull_meV_per_atom": 194, "magnetic_order": "none"}, "notes_on_the_results": {"notes": ["The band edges are HSE06's, by our DFT code, 2.6 eV apart. Aligned by the mean electrostatic potential, HSE06's valence-band top lies 0.34 eV below r²SCAN+rVV10's, and its conduction-band bottom 0.24 eV above r²SCAN+rVV10's, whose gap is 2.00 eV with the supercell's settings. Unless it is said below, a deep level stays put while those edges move, so its depth changes by that edge's shift.", "The defect's levels aren't settled, since at a charge of +2 the whole cell rearranged. Started from the same rearrangement, the perfect supercell gains nothing that matters in PBEsol, so the rearrangement is the defect's own, and reaches too far for this cell.", "The study goes on without counting those runs of the defect, so none of the numbers below is settled. That leaves no calculated state at a charge of +2, though one there may be stable. It may lie far lower, so any formation energy below may be far too high, and any charge beyond those that were calculated is a guess. The states that are counted give no level in the gap.", "At a charge of 0, one H atom nearby moves 2.2 Å, into the empty site, and then has 1 C at 1.11 Å, while one other H atom moves 1.2 Å towards the site, and 3 atoms have between them formed 1 C–H bond of 1.11 Å and 1 C–C bond of 1.52 Å.", "Formation energy, not settled: 1.68 eV with the Fermi level in mid-gap (1.68 eV at the valence-band top and 1.68 eV at the conduction-band bottom), with a chemical potential, counted from the element at 0 K, of 0.00 eV for C, in equilibrium with elemental C and solid CH₄ from the Materials Project. By these energies the crystal can't form from F₂, H₂ and O₂ at 1000 K and 1 bar (−1.09 eV for F, −0.71 eV for H and −1.10 eV for O), so, of the growths that its competing phases allow, the one that needs the least of those gases is taken, whether or not it is the best. These energies put the crystal 194 meV per atom above its competing phases of other formulas, so it is taken as level with them, which narrows the chemical potentials' range or fixes them.", "At a charge of +2 at least one starting structure didn't settle, or rearranged the whole cell, and is left out.", "These further numbers aren't settled. A state at a charge of +2 isn't counted, since the whole cell rearranged. If it is counted, then by r²SCAN+rVV10's own states, at +2, 0, −1 and −2, the uncounted state at a charge of +2 misses being stable by 0.25 eV.", "The remaining notes are on the crystal's structure and ground state.", "Its volume ends 5% smaller than in the measured structure from which it began. The calculation leaves out thermal and zero-point expansion."], "on_the_method": {"known_error": "This sort of defect wasn't checked systematically, but donors' levels deeper than 0.1 eV were 0.4 eV from measured ones on average, and anion vacancies' 0.6 eV; formation energies were 0.5 eV off for Schottky and Frenkel pairs, nearly all in halides, and a like calculation of neutral oxygen vacancies was 0.8 eV off."}}, "run_times": {"this_property": ["Our DFT code, r²SCAN single point, 2 runs (76 atoms): 17 s (54 k-points) and 19 s (3×3×3 k-mesh) on 16 vCPUs (Intel Xeon).", "Our DFT code, r²SCAN single point with band energies, 3 runs (76 atoms): from 14 s (32 k-points, bands at 4 k-points) to 22 s (3×3×3 k-mesh, bands at 24 k-points) on 16 vCPUs (Intel Xeon), summing to 57 s.", "Our DFT code, HSE06 single point (76 atoms, 3×3×3 k-mesh): 2.5 min on 32 vCPUs (Intel Xeon).", "Our DFT code, r²SCAN DFPT Γ-point phonons, permittivity and Born charges with their ground state (76 atoms, 3×3×3 k-mesh, further k-points of its own for the field's response): 5.1 min on 16 vCPUs (Intel Xeon).", "pydefect, finite-size charge corrections, 10 runs: 3 s each on 4 vCPUs, summing to 30 s.", "Its runs, timed or not, include those on the perfect crystal, and any on an element, but not those behind its hull of competing phases."]}}